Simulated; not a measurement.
{"formula": "NiAsS", "space_group": "P2_13", "property": "plasma frequency and Fermi velocity", "method": {"name": "r²SCAN", "program": "The DFT code and BoltzTraP2 26.3.1", "known_error": "In our tests on 28 metals, its plasma frequencies missed the measured ones by 13% in the median and were mostly too high, most of all in the magnets Fe and FeSn, at 1.7 and 2.6 times the measured."}, "notes": ["BoltzTraP2 interpolated the bands from 69 irreducible k-points. The sums over the Fermi surface are at 300 K, without spin–orbit coupling. The plasma frequency is Drude's, unscreened. All electrons are taken to have one mean free path λ, which isn't calculated. Correlations that make electrons heavier are left out.", "These are the figures of the magnetic order that is given, and can change much with that order."], "caution": "The crystal's structure or ground state is in some doubt; see the notes after the results.", "structure": {"cell": {"a": 5.676}, "sites": [["Ni", "4a", 0.2553, 0.2553, 0.2553], ["As", "4a", 0.6311, 0.6311, 0.6311], ["S", "4a", 0.8649, 0.8649, 0.8649]], "relaxed_in": "r²SCAN", "starting_structure": "a measured one from the Crystallography Open Database"}, "values": {"plasma_frequency_eV": 2.96, "rms_fermi_velocity_1e5_m_per_s": 3.19, "resistivity_times_mean_free_path_1e-16_ohm_m2": 19.7, "spin_polarisation_of_current_percent": -12}, "ground_state": {"method": "r²SCAN", "program": "dft", "energy_above_hull_meV_per_atom": 0, "magnetic_order": "ferromagnetic", "kind_of_order_is_decided_in_this_method": false}, "notes_on_the_results": {"notes": ["The mean plasma frequency is 1.96 eV for the majority spin and 2.21 eV for the minority spin, which add in squares. In these sums the two spins have 0.15 and 0.35 states per eV and atom, with root-mean-square velocities of 3.92 and 2.84 × 10⁵ m/s. With one relaxation time, the current's spin polarisation is 12%, in favour of the minority spin.", "The remaining notes are on the crystal's structure and ground state.", "The magnetic order is undecided, since the lowest states are too close to rank with confidence. DFT often gives a metal weak moments that the real one lacks, so this one's may not be real."]}, "run_times": {"this_property": ["r²SCAN single point with band energies, 3 runs (12 atoms, 432 k-points, spin-polarised): from 18 s (bands at 35 k-points) to 58 s (bands at 320 k-points) on 16 vCPUs (AMD EPYC), summing to 1.7 min.", "BoltzTraP2, band interpolation and Boltzmann transport, 2 runs (12 atoms, 8 bands): 4 s (35 irreducible k-points) and 4 s (69 irreducible k-points) on 4 vCPUs (AMD EPYC).", "Together these used 27 vCPU-minutes."]}}